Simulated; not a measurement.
{"formula": "CaI2", "space_group": "P-3m1", "property": "the band gap in the modified Becke–Johnson potential, a semilocal stand-in for a hybrid", "method": {"name": "the mBJ potential, starting from the crystal as relaxed in r²SCAN+rVV10", "program": "VASP 6.6.1", "run_in": "mBJ", "in_general": "Tran and Blaha's potential (2009) is made for gaps. It is self-consistent on the ground state's structure and magnetic order, without spin–orbit coupling. In our tests against measured gaps, it erred by 0.2 eV without bias for 29 common s–p semiconductors, where r²SCAN was 0.55 too low. mBJ averaged 0.7 too low for wide-gap insulators, 0.4 for empty d shells and 1.3 for copper(I). Open d shells can be far off. VASP gives the potential and its levels, and our own scripts find the band edges.", "caveats": ["The authors of mBJ fitted its two parameters to the measured band gaps of 23 solids, and this crystal may have been among them."]}, "values": {"band_gap_in_mBJ_in_eV": 4.24, "excess_of_the_least_direct_gap_over_the_band_gap_in_mBJ_in_eV": 0.64}, "structure": {"cell": {"a": 4.468, "c": 6.973}, "sites": [["Ca", "1a", 0, 0, 0], ["I", "2d", "1/3", "2/3", 0.2541]], "relaxed_in": "r²SCAN+rVV10", "starting_structure": "a calculated one from the Materials Project"}, "notes_on_the_results": {"notes": ["Band gap in mBJ, by VASP, on the structure that r²SCAN+rVV10 gave: 4.24 eV, indirect, from Γ to M. The least direct gap is 4.88 eV, at a point near k = (0, 0.29, 0.12). Here k is in the reciprocal axes of the conventional cell.", "The potential's strength c, which follows from the cell's mean of |∇ρ|/ρ, is 1.26. Becke and Johnson's own potential has c = 1.", "Band gap in r²SCAN+rVV10 itself, by our DFT code in the ground state: 3.90 eV, indirect, from Γ to M."]}, "run_times": {"this_calculation": ["VASP, mBJ ground state and band-edge search (3 atoms, 100 k-points): 32 s on 16 vCPUs (Intel Xeon)."]}}